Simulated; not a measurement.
{"material": "amorphous Si₁₇Te₅₆Se₂₇", "nominal_atomic_percent": {"Se": 27.0, "Si": 17.0, "Te": 56.0}, "how_its_cells_were_made": "A learned potential (a NEP) cooled 6 melts of about 100 atoms (starting temperature 1200 K) at 0.7 K/ps, under 0.3 GPa, and another, PET-MAD, annealed them. VASP, in r²SCAN+rVV10 without spin, then relaxed each glass's atoms and volume at 0 K. The melts were cooled under a load, which was chosen to bring six trial glasses near their measured densities. So fast a quench leaves more disorder than a real glass has, and the composition may really crystallise or unmix.", "cell": "Number 1 of 6. One cell's values scatter about the glass's.", "atoms_in_the_cell": {"Se": 27, "Si": 17, "Te": 56}, "structure": {"method": "A learned potential's quench, last relaxed in r²SCAN+rVV10 by our DFT code.", "cubic_cell_side_angstrom": 15.162, "positions_angstrom": {"Se": [[8.47, 9.62, 10.97], [8.38, 13.19, 8.31], [9.27, 5.64, 1.52], [6.84, 6.29, 11.98], [6.42, 10.23, 7.18], [14.24, 0.28, 5.38], [12.46, 4.13, 1.0], [1.47, 4.18, 14.08], [6.97, 11.41, 1.35], [5.69, 11.93, 10.57], [3.25, 2.07, 1.28], [6.19, 7.84, 0.77], [3.88, 1.59, 12.99], [3.75, 11.76, 15.02], [3.45, 4.87, 10.7], [10.39, 13.14, 1.96], [11.86, 10.45, 3.68], [10.99, 13.67, 5.77], [3.09, 11.67, 8.26], [2.51, 14.16, 11.05], [3.24, 7.37, 13.09], [6.23, 4.66, 2.87], [5.02, 8.32, 9.85], [4.36, 10.13, 3.31], [5.14, 4.84, 14.47], [8.29, 11.88, 4.64], [8.53, 7.07, 8.6]], "Si": [[3.39, 12.15, 10.49], [3.85, 0.43, 14.97], [13.16, 13.85, 6.53], [5.37, 11.95, 8.3], [6.34, 9.46, 2.37], [3.52, 3.26, 14.51], [7.35, 6.59, 2.31], [10.48, 12.25, 4.07], [11.45, 3.13, 14.37], [7.21, 7.84, 10.31], [4.8, 11.9, 1.9], [7.9, 3.76, 1.56], [11.77, 11.34, 1.55], [9.88, 8.76, 9.37], [8.38, 11.41, 6.9], [4.65, 6.7, 11.42], [2.03, 5.58, 12.35]], "Te": [[14.19, 0.59, 14.88], [12.03, 8.02, 10.34], [6.1, 5.2, 7.3], [13.84, 4.23, 5.57], [0.67, 7.97, 5.55], [8.68, 1.52, 8.22], [0.51, 12.06, 3.96], [13.31, 2.26, 12.89], [12.24, 11.04, 11.7], [6.18, 14.85, 0.45], [0.81, 2.11, 10.14], [2.7, 13.24, 5.16], [1.48, 4.76, 5.39], [0.94, 9.08, 1.45], [14.24, 11.74, 9.82], [4.68, 1.87, 5.5], [13.1, 6.43, 4.03], [9.11, 1.83, 2.54], [7.14, 3.18, 14.37], [2.41, 0.32, 8.81], [10.64, 9.83, 15.01], [9.89, 1.17, 14.96], [2.74, 7.02, 1.87], [13.99, 14.11, 3.04], [13.59, 2.04, 8.75], [3.01, 8.24, 6.99], [7.92, 8.37, 3.98], [14.68, 8.17, 14.43], [10.58, 15.12, 12.16], [12.52, 14.65, 8.87], [13.75, 2.17, 2.05], [4.37, 14.07, 3.07], [14.48, 11.67, 6.76], [10.61, 5.13, 13.05], [8.91, 12.98, 12.96], [14.83, 5.43, 8.78], [12.53, 13.34, 13.32], [4.69, 2.95, 8.03], [0.67, 9.48, 10.03], [6.4, 13.91, 12.97], [14.82, 5.9, 11.52], [10.51, 3.89, 10.63], [14.05, 11.98, 0.75], [10.88, 6.74, 5.63], [4.45, 6.43, 5.44], [9.88, 4.27, 4.78], [12.26, 7.68, 0.47], [1.96, 1.84, 5.32], [1.21, 4.91, 2.55], [10.77, 2.57, 6.74], [6.16, 14.16, 7.42], [7.81, 3.44, 9.97], [10.57, 10.35, 7.55], [2.12, 13.71, 14.94], [2.19, 10.64, 12.06], [13.9, 7.9, 7.86]]}}, "density": {"method": "The volume that VASP's r²SCAN+rVV10 gave after the learned potential's quench.", "known_error": "It was about 4% under the measured density in 32 chalcogenide glasses and films.", "g_per_cm3": 4.65}, "thermal_conductivity": {"method": "Calculated by the harmonic theory of Allen and Feldman, in r²SCAN+rVV10 without spin, by our plane-wave PAW DFT code. That relaxed the cell's atoms again at its volume, to 0.003 eV/Å, and found its force constants by perturbation theory, at 300 eV and Γ. They were interpolated to 4×4×4 wavevectors, with the long-ranged forces of the Born charges. A mode's diffusivity sums its couplings to the others by the heat flux, and we gave that sum's delta function a Gaussian's standard deviation of 0.33 meV, which is four spacings of the lower half of the modes. The modes have Bose–Einstein statistics, and the structure is frozen at every temperature. Anharmonicity, the long free paths of sound waves, any electrons' heat and a film's interfaces are left out.", "known_error": "It usually reads low, and it failed its check on changes. For about 35 chalcogenide glasses and films at room temperature, it gave a median of about 0.75 of the measured value, and 0.6 to 1.15 for eight in ten. Most bulk selenides read about 0.7, as did Ge₂Sb₂Te₅, the best-measured film, while one laboratory's films and two Te-rich glasses mostly read high. It followed the changes among bulk Ge–Ga–Se glasses, but among like tellurides it did worse than assuming none. Other temperatures are unchecked, and many such glasses soften or crystallise below 600 K.", "at_300_k_w_per_m_k": 0.116, "along_x_y_and_z_at_300_k_w_per_m_k": [0.114, 0.134, 0.101], "by_temperature_w_per_m_k": {"100 K": 0.108, "150 K": 0.112, "200 K": 0.114, "250 K": 0.116, "300 K": 0.116, "400 K": 0.117, "500 K": 0.118, "600 K": 0.118}}, "dielectric_response": {"method": "Perturbation theory in r²SCAN+rVV10 by our DFT code, on one shifted k-point, with the ions' part from the harmonic modes at Γ. One soft mode can dominate that part in a cell.", "known_error": "These weren't checked against measurements, and defect levels in a quenched cell's gap can inflate them. In 99 chalcogenide cells the electronic constant was a median 6% above that of a method in VASP, and the static one 9%. In this cell, the program warned that the k-points may be too few for this response.", "electronic_dielectric_constant": 9.63, "static_dielectric_constant": 16.5, "mean_born_charges_e": {"Se": -1.37, "Si": 2.35, "Te": -0.05}}, "run_times": ["r²SCAN+rVV10 relaxation, perturbation theory with a field and Allen–Feldman sums in our DFT code (100 atoms): 2,999 s on 16 vCPUs (AMD EPYC)."]}